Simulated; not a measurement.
{"title": "Cl₂ breaking the last Ge–Si back bond of (*Si)GeCl₃, on Si(111), with one H on each top Si atom", "sort": "cleavage of the last back bond", "process": "chemical etching, by neutral molecules or atoms in a vacuum, with no ions, light or solvent", "equation": "(*Si)GeCl₃ + Cl₂(g) → *SiCl + GeCl₄(g)", "notation": "A star marks an atom that is bound to the rest of the solid, a dot a dangling bond, and (g) one molecule or atom in the gas.", "surface": "Si(111), with one H on each top Si atom. In place of one H, a further Ge atom with Cl, Cl and Cl was bound to the surface.", "molecules": ["Cl₂, chlorine"], "series": [{"series": "A molecule breaks one of a surface atom's bonds (the proton's relay: none; the surface: Si(111), with one H on each top Si atom; the site: 1; the bond: to *Si (a back bond); the atom's end groups: Cl₃; the atom's bonds to the solid: 1; the added atom: Ge)", "what_changes": "the etchant", "here": "Cl₂"}, {"series": "A molecule breaks one of a surface atom's bonds (the etchant: X₂; the proton's relay: none; the surface: Si(111), with one H on each top Si atom; the site: 1; the bond: to *Si (a back bond); the atom's end groups: X₃; the atom's bonds to the solid: 1; the added atom: Ge)", "what_changes": "the halogen X", "here": "Cl"}], "method": {"slab": "The slab was cut from the bulk crystal, with 3 bilayers and an H-capped back. The lowest bilayer and its H are held. For this record DFT relaxed all but the 27 held atoms of the slab's 75 (GeSi₅₄H₁₇Cl₃), in a periodic cell of 11.53 by 11.53 Å at 120° (1.15 nm²) that is 27.5 Å high.", "dft": "Plane-wave PAW DFT, with a cutoff of 510 eV (around which the plane waves fade out), a 2×2 mesh of k-points shifted from Γ by 0.5 and 0.5 of a step, Gaussian smearing of 0.01 eV and a dipole correction. Each gas is one molecule in a box, at the same cutoff. Structures were converged on r²SCAN+rVV10's own forces, to 0.03 eV/Å unless a doubt says otherwise, by our optimiser, in which a learned potential only chooses the next point. Each energy is then a single point with a search for lower electronic states, magnetic ones included. The values in HSE06-D3(BJ), rev-vdW-DF2, RPBE and ωB97M-V are such single points on r²SCAN+rVV10's structures, and not those methods' own minima or saddles. RPBE has no dispersion term, so can put a state that dispersion binds, as it does a large adsorbed molecule, far too high.", "search": "Paths were searched with the potential PET-MAD (PET-MAD-S 1.6, learned from r²SCAN without spin), with D3(BJ) added. From 1 choice of reacting atoms it relaxed 80 poses with the bonds half made, tried to climb from 2 of them to saddles, and drove the bonds from 26 other starts, and found 0 paths. One of the lowest paths was then tried in DFT. A path, or another reaction altogether, may exist. Beside those counts, a second search from 22 new starts, with another learned potential, offered DFT one further path. Paths that begin after some other reaction were refused. That was so for 1 of the first search's tries, so another reaction may come first. The lowest product was also sought by a second search, from new starts. In a further try DFT started again from 1 saddle of earlier searches, with the product at any like bond now counting. Of 1 start, none gave the step's new bonds with no other change, and 1 took the etchant to another atom or bond.", "zero_point_terms": "They are harmonic, from the vibrations of 15 atoms at and around the reacting bonds, with all the others held.", "warnings": "The optimiser's points go through the program's interface for dynamics, which can warn of a trajectory's energy whenever the search jumps to an unrelated structure. A real change of electronic state at a given structure shows against its single point, and is then listed as a doubt."}, "known_errors": ["Where 17 saddles from the same search were set against experiments, mostly for small molecules on silicon and metals, r²SCAN+rVV10's energy from the gas was off by 0.38 eV on average (70% of their mean size), and too low in 16. Against seven measured activation energies of eliminations from silanes, halodisilanes and germanes in the gas, r²SCAN+rVV10 with zero-point terms was off by 0.18 eV on average (8%), and missed our mark on the changes between like reactions (0.28 eV off, or about 100% of their mean size). On those molecules ωB97M-V (7%) and CCSD(T) (5%) met our marks. The highest step of one atom's removal didn't predict the measured activation energies of eight whole etches of Si and SiO₂, and missed our mark. Three of those, all by halogens or their atoms, had a stage for which no path to a stable product was found, and the other five were off by 0.8 eV on average (about 80%).", "In a random 44 steps with a whole barrier, a harder search from another seed moved that by a mean 0.04 eV (3%), and lowered no highest saddle by over 0.05 eV, but in two it found only a barrier 0.3 or 0.5 eV (5 or 48%) higher. Of eight with a partial or stray path, it lowered one by 1.05 eV (75% of those barriers' mean). Of 11 with no barrier, it gave a saddle in one. ", "Energies are electronic ones, extrapolated to no smearing, with no zero-point, thermal or entropy terms and no spin–orbit coupling. They hold for this slab and coverage, and the slab's size wasn't varied for this case."], "doubts": ["In this step both of the molecule's halves form new bonds. A step in which one atom is taken and the rest escapes as a radical wasn't searched, and may be easier."], "reacting_bonds": {"mechanism_searched": "The reacting Ge atom gains Cl, and the Si atom from which it parts gains Cl.", "where_the_product's_search_began": "directly", "bonds_to_form": ["Ge72–Cl76", "Si46–Cl77"], "bonds_to_break": ["Cl76–Cl77", "Ge72–Si46"]}, "outcome": "No path for this step was found, so the barrier is unknown. The search ended thus: “A fragment took another site first.” The product is the lowest that a separate search with the potential found, relaxed by DFT.", "values": [{"quantity": "barrier", "definition": "No path was found.", "eV": null}, {"quantity": "adsorption energy", "definition": "The energy of the adsorbed complex less that of the reactants apart. It's negative where the gas binds, before it reacts. Only places near the reacting sites were searched.", "eV": {"r²SCAN+rVV10": -0.27, "HSE06-D3(BJ)": -0.32, "rev-vdW-DF2": -0.27, "RPBE": 0.16, "ωB97M-V": -0.3}, "agreement": "The slab's 4 methods with dispersion agree on the sign, and span 0.05 eV, or 19% of r²SCAN+rVV10's value. RPBE, without dispersion, has the opposite sign to r²SCAN+rVV10.", "zero_point_term_to_add_eV": {"r²SCAN+rVV10": 0.01}}, {"quantity": "reaction energy", "definition": "The energy of the products apart less that of the reactants apart. It's negative where the step releases energy.", "eV": {"r²SCAN+rVV10": -2.64, "HSE06-D3(BJ)": -2.34, "rev-vdW-DF2": -2.33, "RPBE": -2.79, "ωB97M-V": -2.54}, "agreement": "The slab's 4 methods with dispersion agree on the sign, and span 0.31 eV, or 12% of r²SCAN+rVV10's value. RPBE, without dispersion, has the same sign as r²SCAN+rVV10.", "zero_point_term_to_add_eV": {"r²SCAN+rVV10": 0.02}}], "states": {"about": "All of these are r²SCAN+rVV10's, unless a key names another method. An atom's number is its place in the cell, and a bonded neighbour is any atom within about 1.3 times the sum of the covalent radii, which at a saddle can be a mere contact. Energies count from the surface before the step, with any arriving gas far away. Stiff vibrations are the harmonic ones above 1300 cm⁻¹, of the atoms around the reacting bonds alone. Bader's charges are left out where their basins were doubtful, and on a slab with covalent bonds between like atoms, where their signs can mislead. Löwdin's are on another scale, and are too positive by the electrons that their orbitals miss, as their mean shows. A slab's gap and edges are those of the whole thin slab at its k-points, surface states and underside included, so they aren't the material's own. Those points omit Γ, so they can overstate even the slab's gap, and serve only to compare states. Where a molecule has no bound empty level, its LUMO is a state of its box. The dipole is the whole cell's, and is positive where its positive end is on top.", "in_order": [{"state": "the surface before the step", "is": "a minimum", "lengths_Å": {"Ge72–Si46": 2.4}, "stiff_vibrations_per_cm": [2180], "bonded_neighbours_Å": {"Si46": "Si43 2.35, Si45 2.35, Si37 2.35, Ge72 2.40", "Ge72": "Cl74 2.16, Cl75 2.16, Cl73 2.16, Si46 2.40"}, "loewdin_charges_e": {"Si46": 0.04, "Ge72": 0.77, "mean of all atoms": 0.04}, "gap_eV": {"r²SCAN+rVV10": 1.42, "HSE06-D3(BJ)": 1.85}, "band_edges_from_the_vacuum_eV": {"r²SCAN+rVV10": {"highest_filled": -5.72, "lowest_empty": -4.3}, "HSE06-D3(BJ)": {"highest_filled": -5.97, "lowest_empty": -4.12}}, "dipole_e_Å": -0.43}, {"state": "the arriving gas", "is": "a molecule of Cl₂", "lengths_Å": {"Cl76–Cl77": 1.99}, "bonded_neighbours_Å": {"Cl76": "Cl77 1.99", "Cl77": "Cl76 1.99"}, "loewdin_charges_e": {"Cl76": 0.05, "Cl77": 0.05, "mean of all atoms": 0.05}, "homo_lumo_gap_eV": {"r²SCAN+rVV10": 3.47, "HSE06-D3(BJ)": 4.75}}, {"state": "the adsorbed complex", "is": "a minimum off the path, the lowest that was found with the gas whole, which may lie at another site", "energy_eV": -0.27, "lengths_Å": {"Cl76–Cl77": 1.99, "Cl77–Cl74": 3.54, "Cl77–H67": 2.92}, "stiff_vibrations_per_cm": [2172], "bonded_neighbours_Å": {"H67": "Si50 1.49", "Cl74": "Ge72 2.16", "Cl76": "Cl77 1.99", "Cl77": "Cl76 1.99"}, "loewdin_charges_e": {"H67": -0.04, "Cl74": -0.24, "Cl76": 0.04, "Cl77": 0.05, "mean of all atoms": 0.04}, "gap_eV": {"r²SCAN+rVV10": 1.3, "HSE06-D3(BJ)": 1.85}, "dipole_e_Å": -0.41}, {"state": "the surface after the step", "is": "a minimum", "lengths_Å": {"Si46–Cl77": 2.09}, "stiff_vibrations_per_cm": [2153], "bonded_neighbours_Å": {"Si46": "Cl77 2.09, Si45 2.34, Si37 2.34, Si43 2.35", "Cl77": "Si46 2.09"}, "loewdin_charges_e": {"Si46": 0.38, "Cl77": -0.25, "mean of all atoms": 0.04}, "gap_eV": {"r²SCAN+rVV10": 1.42, "HSE06-D3(BJ)": 1.84}, "band_edges_from_the_vacuum_eV": {"r²SCAN+rVV10": {"highest_filled": -5.24, "lowest_empty": -3.82}, "HSE06-D3(BJ)": {"highest_filled": -5.49, "lowest_empty": -3.65}}, "dipole_e_Å": -0.13}, {"state": "the leaving gas", "is": "a molecule of GeCl₄", "lengths_Å": {"Ge72–Cl76": 2.11}, "bonded_neighbours_Å": {"Ge72": "Cl76 2.11, Cl73 2.11, Cl74 2.11, Cl75 2.12", "Cl76": "Ge72 2.11"}, "loewdin_charges_e": {"Ge72": 1.06, "Cl76": -0.19, "mean of all atoms": 0.06}, "homo_lumo_gap_eV": {"r²SCAN+rVV10": 5.29, "HSE06-D3(BJ)": 6.33}}]}, "structures": {"about": "Positions in Å of the reacting groups and the atoms that hold them, with the vacuum along +z. The minima and saddles are r²SCAN+rVV10's. The slab is periodic in its plane, so two bonded atoms may be printed a cell apart.", "the surface before the step": "Si37 5.79 5.56 13.79; Si43 1.90 5.56 13.79; Si45 3.85 2.19 13.79; Si46 3.85 4.44 14.48; Ge72 3.84 4.44 16.87; Cl73 2.13 3.44 17.74; Cl74 5.56 3.45 17.74; Cl75 3.84 6.41 17.74", "the surface after the step": "Si37 5.78 5.56 13.76; Si43 1.91 5.55 13.76; Si45 3.85 2.21 13.76; Si46 3.85 4.44 14.49; Cl77 3.85 4.44 16.58"}, "run_times": ["relaxations with the learned potential PET-MAD and D3(BJ) (75 atoms): 26 s on 8 vCPUs (AMD EPYC).", "r²SCAN+rVV10 relaxation, with the learned potential PET-MAD choosing the steps, 14 runs (72 to 77 atoms): 23 to 837 s each on 16 vCPUs (AMD EPYC, Intel Xeon, Intel Xeon Platinum 8488C).", "r²SCAN+rVV10 single point, with a search for lower electronic states, 17 runs (72 to 77 atoms): 42 to 119 s each on 16 vCPUs (AMD EPYC, Intel Xeon).", "search for the step's paths with the learned potential PET-MAD and D3(BJ), 2 runs (77 atoms): 1,732 to 2,198 s each on 16 vCPUs (AMD EPYC).", "starts for a second search with the learned potential PET-MAD and D3(BJ), 2 runs (77 atoms): 123 to 149 s each on 8 vCPUs (AMD EPYC, Intel Xeon).", "searches for saddles and their ends with a learned potential, and not DFT, 2 runs (77 atoms): 17 to 142 s each on one shared H100.", "single points on a second search's paths with the learned potential PET-MAD and D3(BJ), 2 runs (77 atoms): 28 to 32 s each on 4 vCPUs (Intel Xeon).", "r²SCAN+rVV10 relaxation of a molecule in the DFT code, with the learned potential PET-MAD choosing the steps, 3 runs (2 to 5 atoms): 10 to 38 s each on 8 vCPUs (AMD EPYC, Intel Xeon).", "r²SCAN+rVV10 single point of a molecule in the DFT code, with a search for lower electronic states, 3 runs (2 to 5 atoms): 13 to 23 s each on 8 vCPUs (AMD EPYC).", "r²SCAN+rVV10 search for saddles and their ends in the DFT code, with the learned potential PET-MAD choosing the steps, 2 runs (77 atoms): 695 to 3,241 s each on 16 vCPUs (AMD EPYC, Intel Xeon).", "search for the lowest product with the learned potential PET-MAD and D3(BJ) (77 atoms): 78 s on 16 vCPUs (AMD EPYC).", "first guesses at the step's saddles with the learned potential PET-MAD and D3(BJ) (77 atoms): 246 s on 16 vCPUs (AMD EPYC).", "relaxations with a learned potential, and not DFT (72 atoms): 16 s on one shared H100.", "checks of the proposed structures with the learned potential PET-MAD and D3(BJ) (77 atoms): 21 s on 8 vCPUs (Intel Xeon).", "rev-vdW-DF2 single point of a molecule in the DFT code, with a search for lower electronic states, 2 runs (2 to 5 atoms): 9 to 12 s each on 8 vCPUs (AMD EPYC).", "RPBE single point of a molecule in the DFT code, with a search for lower electronic states, 2 runs (2 to 5 atoms): 5 to 7 s each on 8 vCPUs (AMD EPYC).", "HSE06-D3(BJ) single point of a molecule in the DFT code, with a search for lower electronic states, 2 runs (2 to 5 atoms): 9 to 16 s each on 8 vCPUs (AMD EPYC).", "ωB97M-V single point of a molecule in the DFT code, with a search for lower electronic states, 2 runs (2 to 5 atoms): 19 to 30 s each on 8 vCPUs (AMD EPYC).", "rev-vdW-DF2 single point, with a search for lower electronic states, 4 runs (72 to 77 atoms): 44 to 70 s each on 16 vCPUs (AMD EPYC, Intel Xeon).", "RPBE single point, with a search for lower electronic states, 4 runs (72 to 77 atoms): 24 to 48 s each on 16 vCPUs (AMD EPYC, Intel Xeon).", "HSE06-D3(BJ) single point, with a search for lower electronic states, 3 runs (72 to 77 atoms): 12 to 14 s each on one H200.", "ωB97M-V single point, with a search for lower electronic states, 3 runs (72 to 77 atoms): 34 to 35 s each on one H200.", "r²SCAN+rVV10 force constants by finite differences in the DFT code, 7 runs (72 to 77 atoms): 368 to 1,207 s each on 16 vCPUs (AMD EPYC, AMD EPYC 9755, Intel Xeon 6975P-C).", "r²SCAN+rVV10 force constants by finite differences in the DFT code, 2 runs (2 to 5 atoms): 23 to 77 s each on 8 vCPUs (AMD EPYC).", "HSE06-D3(BJ) single point, with a search for lower electronic states (75 atoms): 322 s on 16 vCPUs (AMD EPYC).", "rev-vdW-DF2 single points on 3 structures in the DFT code, with a search for lower electronic states (77 atoms): 410 s on 16 vCPUs (Intel Xeon).", "RPBE single points on 3 structures in the DFT code, with a search for lower electronic states (77 atoms): 149 s on 16 vCPUs (AMD EPYC).", "HSE06-D3(BJ) single points on 3 structures in the DFT code, with a search for lower electronic states (77 atoms): 1,215 s on 16 vCPUs (AMD EPYC).", "search for open lines to the bond with the learned potential PET-MAD and D3(BJ) (77 atoms): 435 s on 16 vCPUs (AMD EPYC).", "r²SCAN+rVV10 search for a direct attack in the DFT code, with the learned potential PET-MAD choosing the steps (77 atoms): 302 s on 16 vCPUs (AMD EPYC)."]}